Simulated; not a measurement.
{"formula": "LiSeF5", "space_group": "Cc", "property": "refractive index and optical absorption", "method": {"name": "r²SCAN by independent particles, moved to HSE06's gap, without excitons, local fields, phonons or spin–orbit coupling", "program": "dft", "known_error": "In our tests on 54 crystals with direct gaps over 1.2 eV, it missed the refractive index measured below the gap by 3% on average, while Abbe numbers were about a quarter too high, and absorption near the edge was often only half the measured."}, "notes": ["The onsets rest on HSE06's gap, which is too narrow in such halides, and leave out excitons, which lower a real edge and so take back part of that error. In our tests on five, that gap lay from 1.5 eV under the measured edge of absorption to 0.3 above it.", "Coordinates of k are in the reciprocal axes of the conventional cell.", "The remaining notes are on the crystal's structure and ground state.", "The gap of a halide in r²SCAN is typically 25 to 35% too narrow, by our tests."], "caution": "The crystal's structure or ground state is in some doubt; see the notes after the results.", "structure": {"cell": {"a": 8.837, "b": 6.774, "c": 7.077, "beta": 112.14}, "sites": [["Li", "4a", 0, 0.156, 0], ["Se", "4a", 0.224, 0.2759, 0.724], ["F", "4a", 0.0928, 0.3332, 0.8723], ["F", "4a", 0.1459, 0.0149, 0.6926], ["F", "4a", 0.3274, 0.4807, 0.3039], ["F", "4a", 0.3883, 0.2027, 0.6329], ["F", "4a", 0.3586, 0.1935, 0.9544]], "relaxed_in": "r²SCAN", "starting_structure": "a calculated one from the Alexandria database"}, "values": {"refractive_index_at_long_wavelengths": 1.51, "electronic_permittivity": 2.29, "refractive_index_at_589_nm": 1.53, "refractive_index_at_589_nm_by_polarisation": {"at 43° from c": 1.45, "along b": 1.56, "at 21° from a": 1.57}, "birefringence_at_long_wavelengths": 0.121, "birefringence_at_589_nm": 0.128, "abbe_number": 51, "onset_of_direct_absorption_at_1_per_μm_eV": 7.21, "onset_above_band_gap_eV": 0.05, "onset_of_direct_absorption_at_10_per_μm_eV": 7.25, "direct_absorption_at_589_nm_per_μm": 0, "efficiency_of_an_ideal_solar_cell_0.5_μm_thick_by_direct_absorption_percent": 0.0}, "ground_state": {"method": "r²SCAN", "program": "dft", "energy_above_hull_meV_per_atom": 14, "magnetic_order": "none"}, "notes_on_the_results": {"notes": ["Every transition is moved up by 1.15 eV, which makes the least direct gap 7.21 eV, as in HSE06. The band gap in HSE06 is 7.16 eV, and without phonons nothing is absorbed between the two.", "The transition across r²SCAN's least direct gap, at the zone-boundary point k = (0.5, 0.5, −0.5), is weak: its Kane energy 2|p|²/m is 0.33 eV, as a mean over polarisations. The first transition at that point whose mean Kane energy is 1 eV or more lies 0.49 eV higher. But absorption is strong just above that gap, so the transition across the least direct gap doesn't describe the edge.", "Up to 14 eV, the mean ε₂, smoothed by 0.1 eV, has 5 peaks, of which the lowest in energy and the most prominent are 5.6 at 8.3 eV, 1.6 at 9.8 eV, 3.7 at 11.2 eV and 1.9 at 13.4 eV.", "The remaining notes are on the crystal's structure and ground state.", "The crystal's relaxation moved far from the starting structure."]}, "run_times": {"this_property": ["HSE06 single point with band energies (14 atoms, 30 k-points, bands at 6 k-points): 14 s on 16 vCPUs (AMD EPYC).", "r²SCAN single point with independent-particle optics (14 atoms, 96 k-points, 48-point k-mesh for the optics, 100 bands, k·p interpolation between the k-points): 48 s on 4 vCPUs (Intel Xeon).", "r²SCAN single point with independent-particle optics (14 atoms, 96 k-points, 1 k-point for the optics, 30 empty bands): 31 s on 4 vCPUs (Intel Xeon).", "Together these used 9.0 vCPU-minutes."]}}